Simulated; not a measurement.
{"formula": "RbSiH3", "space_group": "P2_1/m", "property": "spin–orbit splittings at the band edges", "method": {"name": "r²SCAN with spin–orbit coupling", "program": "dft", "known_error": "In our tests on 11 semiconductors with no atom heavier than tellurium, r²SCAN's split-off energies were typically 5% under the measured ones (in Carrier and Wei, arXiv:cond-mat/0403409), while its gaps are usually too narrow, and its spin splittings have had only one test against measurement (Sakano et al., arXiv:1205.3005)."}, "notes": ["The bands, and so the gap, were made self-consistent with spin–orbit coupling, with no atom moved.", "The crystal has an inversion, which with time reversal keeps every level twofold, so no band's spins are split.", "Coordinates of k are in the reciprocal axes of the conventional cell.", "The remaining notes are on the crystal's structure and ground state.", "The gap in r²SCAN is typically 20 to 30% too narrow, by our tests."], "structure": {"cell": {"a": 4.946, "b": 5.512, "c": 7.106, "beta": 109.05}, "sites": [["Rb", "2e", 0.1119, 0.25, 0.2481], ["Si", "2e", 0.4293, 0.25, 0.8165], ["H", "2e", 0.131, 0.25, 0.838], ["H", "4f", 0.3535, 0.0463, 0.6589]], "relaxed_in": "r²SCAN", "starting_structure": "a calculated one from the Open Quantum Materials Database"}, "values": {"r²SCAN_gap_without_the_coupling_eV": 2.29, "r²SCAN_gap_with_the_coupling_eV": 2.29, "valence_top_at": "Γ", "conduction_bottom_at": "zone-boundary point k = (0, 0, 0.5)", "valence_spin_splitting_meV": 0, "valence_spin_splitting_coefficient_α_eV_Å": 0, "conduction_spin_splitting_meV": 0, "conduction_spin_splitting_coefficient_α_eV_Å": 0}, "ground_state": {"method": "r²SCAN", "program": "dft", "energy_above_hull_meV_per_atom": 42, "magnetic_order": "none"}, "notes_on_the_results": {"notes": ["Without the coupling, neither edge is a threefold level that lies clear of the other bands, so no split-off energy is given."]}, "run_times": {"this_property": ["r²SCAN+SOC single point with band energies (10 atoms, 48 k-points, with a search for the band edges over many further k-points): 6 s on 16 vCPUs (AMD EPYC)."]}}